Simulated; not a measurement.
{"formula": "Cu2Ge3O8", "space_group": "C2/m", "property": "relaxed structure and formation energy", "method": {"name": "r²SCAN+U (U = 3 eV on Cu)", "program": "dft", "known_error": "On oxides, oxysalts and halides of mono- and divalent Cu in our tests, each left out of the fit of its elements' energies, it missed measured formation enthalpies by 0.02 eV per atom on average. Its competing phases and elements may have used one too. Put on one zero, their energies agreed within 0.13 meV per atom in nine of ten, but about one magnetic run in fifty ended in another state."}, "notes": ["A learned potential took the relaxation's first steps, and DFT finished it. No distortion of lower symmetry was looked for, except any that an order of spins or orbitals brings, so the crystal may be unstable against one.", "The hull is built from a list of measured and predicted phases of these elements, in the same method. Most of those were relaxed by a learned potential and then loosely by DFT, which in a few left the potential's cell as it was.", "The energies of the metals with a U, and of O₂, F₂ and Cl₂, each have a shift that is fitted to measured formation enthalpies.", "A label such as Ge1 counts that element's sites, in the structure's order.", "The formation energy is relative to Cu's fitted energy, diamond Ge and O₂'s fitted energy.", "Our list of phases has no other structure of this formula, so none was compared.", "Its gap is called direct or indirect in the zone of the magnetic cell, which is twice as large as the crystal's primitive cell and folds its bands.", "In our tests on ten oxides and oxychlorides of divalent Cu, the gap in r²SCAN with a U missed measured ones by 0.4 eV on average, and was from 1.0 too narrow to 0.4 too wide.", "r²SCAN+U can choose the wrong magnetic order, or give one to a crystal that really has none."], "caution": "Some of these results are doubtful; see the notes after them.", "structure": {"cell": {"a": 9.779, "b": 5.633, "c": 4.951, "beta": 101.01}, "sites": [["Cu", "4i", 0.281, 0, 0.9304], ["Ge", "2a", 0, 0, 0], ["Ge", "4h", 0, 0.2615, 0.5], ["O", "4i", 0.0964, 0, 0.3628], ["O", "4i", 0.3951, 0, 0.6077], ["O", "8j", 0.1164, 0.227, 0.8669]], "relaxed_in": "r²SCAN+U (U = 3 eV on Cu)", "before_relaxation": {"source": "a calculated one from the Alexandria database", "space_group": "C2/m", "cell": {"a": 9.934, "b": 5.704, "c": 5.047, "beta": 101.18}, "sites": [["Cu", "4i", 0.2804, 0, 0.9322], ["Ge", "2a", 0, 0, 0], ["Ge", "4h", 0, 0.262, 0.5], ["O", "4i", 0.0958, 0, 0.3626], ["O", "4i", 0.3958, 0, 0.609], ["O", "8j", 0.1172, 0.2269, 0.8681]]}}, "values": {"formation_energy_eV_per_atom": -1.516, "energy_above_hull_meV_per_atom": 61, "band_gap_eV": 2.06, "gap_is_direct": false, "least_direct_gap_eV": 2.09, "density_g_per_cm3": 5.87, "volume_Å3_per_atom": 10.3, "magnetic_order": "antiferromagnetic", "kind_of_order_is_decided_in_this_method": true, "net_moment_μB_per_formula_unit": 0.0, "dimensions_of_bonding": 3, "is_polar": false, "nearest_neighbours_Å": {"Ge–O": 1.83, "Cu–O": 2.0}, "neighbours": {"Cu": "5 O (2 at 2.00, 2 at 2.03 and 1 at 2.12 Å) [distorted CuO₅ square pyramid]", "Ge1": "6 O (2 at 1.86 and 4 at 1.91 Å) [GeO₆ octahedron, angles 84 to 96°]", "Ge2": "6 O (2 at 1.83, 2 at 1.94 and 2 at 1.96 Å) [GeO₆ octahedron, angles 81 to 97°]", "O1": "3 Ge (1 at 1.86 and 2 at 1.94 Å)", "O2": "2 Ge at 1.83 Å (94° apart) and 1 Cu at 2.12 Å", "O3": "2 Ge at 1.91 and 1.96 Å and 2 Cu at 2.00 and 2.03 Å"}, "shortest_distances_of_other_pairs_Å": {"Ge–Ge": 2.69, "Cu–Ge": 2.83, "Cu–Cu": 2.99}, "lowest_mixture_of_other_formulas": [{"formula": "GeO2", "space_group": "P4_2/mnm", "share_of_atoms": 0.692, "formation_energy_eV_per_atom": -1.917, "structure_is_from": "the Materials Project"}, {"formula": "CuO", "space_group": "C2/c", "share_of_atoms": 0.308, "formation_energy_eV_per_atom": -0.813, "structure_is_from": "the Materials Project"}], "energy_above_that_mixture_meV_per_atom": 61}, "notes_on_the_results": {"notes": ["Occupations of the d shells' natural orbitals, out of 1 for each spin, with U = 3 eV on Cu: Cu, majority 1.00 × 3, 0.99 × 2 and minority 1.00 × 3, 0.99, 0.30.", "The electrons with a U may settle in several states, and this is the lowest that a search found in this cell."]}, "run_times": {"relaxation_and_ground_state": ["The learned potential PET-MAD, first guess at the structure, which DFT may not use (13 atoms): 13 s on 4 vCPUs (AMD EPYC).", "r²SCAN+U single point, 12 runs: from 4 s (13 atoms, 72 k-points, light settings) to 20 s (26 atoms, 36 k-points, spin-polarised, light settings) on 4 vCPUs, summing to 2.6 min.", "r²SCAN+U single point, 8 runs (spin-polarised): from 7 s (26 atoms, 32 k-points, light settings) to 31 s (26 atoms, 168 k-points) on 16 vCPUs (AMD EPYC), summing to 92 s.", "r²SCAN+U search for the lowest filling of the orbitals, 2 runs (spin-polarised, light settings): 12 s (13 atoms, 3×3×3 k-mesh) and 13 s (26 atoms, 12 k-points) on 4 vCPUs (AMD EPYC).", "r²SCAN+U relaxation (13 atoms, 64 k-points, spin-polarised, 6 steps): 13 s on 16 vCPUs (AMD EPYC).", "r²SCAN+U single point with band energies, 2 runs (26 atoms, 168 k-points, spin-polarised): 33 s (bands at 60 k-points) and 68 s (bands at 155 k-points) on 16 vCPUs (AMD EPYC).", "Together these used 68 vCPU-minutes."]}}